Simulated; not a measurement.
{"formula": "Ni8In2Se", "space_group": "P4/mmm", "property": "band gap", "method": {"name": "HSE06, without phonons or spin–orbit coupling, but for the values that name the coupling", "program": "dft", "known_error": "In our tests HSE06 closed several narrow gaps, of up to 0.3 eV, and an optical one of 0.75 eV. A zero can also be false where the real crystal has a lower symmetry."}, "notes": ["The calculation keeps the crystal's symmetry, so it could miss a gap that needs orbitals or charges to order, or atoms to pair."], "structure": {"cell": {"a": 3.712, "c": 10.222}, "sites": [["Ni", "2e", 0, 0.5, 0.5], ["Ni", "2g", 0, 0, 0.3224], ["Ni", "4i", 0, 0.5, 0.1393], ["In", "2h", 0.5, 0.5, 0.3207], ["Se", "1a", 0, 0, 0]], "relaxed_in": "r²SCAN", "starting_structure": "a guess, made by putting other elements into another crystal's structure, and relaxing or resizing it with learned potentials"}, "values": {"band_gap_eV": 0.0, "band_gap_with_spin_orbit_eV": 0.0}, "ground_state": {"method": "r²SCAN", "program": "dft", "energy_above_hull_meV_per_atom": 94, "band_gap_eV": 0.0, "magnetic_order": "none"}, "notes_on_the_results": {"notes": ["When HSE06 is made self-consistent with spin–orbit coupling, there is still no gap."]}, "run_times": {"this_property": ["HSE06 single point with band energies (11 atoms, 150 k-points, bands at 10 k-points): 53 s on 16 vCPUs (Intel Xeon).", "HSE06 single point (11 atoms, 150 k-points): 38 s on 16 vCPUs (Intel Xeon).", "r²SCAN+SOC single point with band energies (11 atoms, 196 k-points, with a search for the band edges over many further k-points): 34 s on 16 vCPUs (Intel Xeon).", "HSE06+SOC single point with band energies (11 atoms, 150 k-points, bands at 3 k-points): 4.8 min on 32 vCPUs (Intel Xeon).", "Together these used 3.1 vCPU-hours."]}}